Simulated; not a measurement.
{"formula": "Ca2PtSb", "space_group": "P2_1/m", "property": "orbital make-up of the electronic states", "method": {"name": "r²SCAN+rVV10, with Löwdin's projections of the states", "program": "our DFT code", "known_error": "In our tests on 61 crystals, our DFT code and VASP agreed within 0.05 eV on a centre and 1 point on a share nine times in ten, but another choice of orbitals often changes a share by 10 to 60% of itself, and typically moves a centre by 0.1 eV, or by 0.3 for an early metal's d and 0.7 for a metal's p."}, "notes": ["Our DFT code projects the states on free atoms' orbitals, made orthogonal by Löwdin's method, and our own script averages over energy, so counts and shares are approximate.", "A shell's centre is the mean energy of the middle 80% of its filled states, over all its element's atoms, and its marks are the means around their 10% and 90% points. Its count includes its share of the bonds, so a formally empty shell has one too.", "Energies are from the Fermi level, and states are counted down to −12 eV, or −17 for Sb 5s and Sb 5p. A shell may have gaps between its marks, so its centre is a mean and needn't be a level. Weight in a distant band can pull a mark far out, and the centre too.", "Densities of states are of both spins, and are converged to about 5%, except beside narrow peaks and in dips. Those at the Fermi level are averaged over about 0.1 eV, so beside a steep edge they take in its tail.", "The rest of the states lies in shells that aren't named, such as most elements' outer s, or in no orbital, as between the atoms. Most metals' empty p shells aren't projected on, so their neighbours' counts and shares take in part of that weight.", "The empty d shell of Ca is projected on for the shares, and not for the counts.", "The d shell of Ca is wide enough to take in part of the neighbours' states, so its weight at the Fermi level can be too high.", "These states are calculated without spin–orbit coupling, which would split Pt 5d and Sb 5p."], "values": {"filled_shells": {"Pt 5d": {"electrons_per_atom": 9.4, "centre_eV": -2.69, "lower_mark_eV": -3.8, "upper_mark_eV": -1.4}, "Sb 5s": {"electrons_per_atom": 1.7, "centre_eV": -9.52, "lower_mark_eV": -10.0, "upper_mark_eV": -5.5}, "Sb 5p": {"electrons_per_atom": 4.4, "centre_eV": -2.55, "lower_mark_eV": -4.6, "upper_mark_eV": -0.4}}, "states_at_the_fermi_level_per_eV_per_atom": 0.62, "mean_states_per_eV_per_atom_in_ranges_from_the_fermi_level": {"−1.5 to 0 eV": 0.63, "−0.3 to 0 eV": 0.65, "0 to 0.3 eV": 0.55, "0 to 1.5 eV": 0.34}, "shares_at_the_fermi_level_percent": {"Sb 5p": 34, "Ca 3d": 28, "Pt 5d": 12, "Sb 5s": 1, "the rest": 25}, "states_at_the_fermi_level_per_eV_per_atom_of_its_element": {"Ca 3d": 0.35, "Pt 5d": 0.31, "Sb 5s": 0.032, "Sb 5p": 0.84}}, "structure": {"cell": {"a": 5.938, "b": 4.486, "c": 8.219, "beta": 108.75}, "sites": [["Ca", "2e", 0.1788, 0.25, 0.4128], ["Ca", "2e", 0.7377, 0.25, 0.9382], ["Pt", "2e", 0.1661, 0.25, 0.7858], ["Sb", "2e", 0.6282, 0.25, 0.2916]], "relaxed_in": "r²SCAN+rVV10", "starting_structure": "a calculated one from the Alexandria database"}, "ground_state": {"method": "r²SCAN+rVV10", "program": "our DFT code", "energy_above_hull_meV_per_atom": 150, "magnetic_order": "none"}, "notes_on_the_results": {"notes": ["Within 1.5 eV of the Fermi level the density of states, per eV and atom and averaged over about 0.1 eV, is highest (1.02) at −1.00 eV. It stays above half of that from −1.23 to −0.73 eV. Within 1.5 eV of the Fermi level it is lowest (0.087) at +0.75 eV."]}, "run_times": {"this_property": ["Our DFT code, r²SCAN+rVV10 single point with density of states, 2 runs (8 atoms, 280 k-points, 1,620-point k-mesh for the density of states): 49 to 60 s each on 16 vCPUs (Intel Xeon).", "Of these, the runs added for the analysis of the shells (methods run: r²SCAN+rVV10) used 13 vCPU-minutes.", "Of these, the runs added for the analysis of the Fermi level (methods run: r²SCAN+rVV10) used 16 vCPU-minutes.", "A calculation may also rest on runs that weren't added for it."]}}